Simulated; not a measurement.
{"formula": "BaCo10As6", "space_group": "Pnma", "property": "Bader charges", "method": {"name": "r²SCAN, with Bader's analysis of the density", "program": "our DFT code", "known_error": "In our tests on over 100 crystals, our DFT code's and VASP's mean charges of an element differed by 0.01 e in the median, and by about 0.3 e at most, in perchlorates, where our DFT code's match a calculation with all the electrons."}, "notes": ["Sites are numbered by element in the order of the structure's list, and are given only where an element's atoms differ by 0.05 e or more.", "A Bader charge is not an oxidation state: in a salt it's usually smaller, and in an alloy it also counts how the atoms share the space.", "Our own script averages the atoms' charges, and gives any maximum of the density on a bond between two like atoms of a non-metal or metalloid to those atoms.", "Electrons between the atoms, as in an electride, count as an atom's unless the density has a maximum there.", "The remaining notes are on the crystal's structure and ground state.", "r²SCAN puts the magnetic metals Cr, Fe and Co too low in energy beside many of their compounds, so one that has been made can seem unstable, most of all where that element is among its competing phases.", "r²SCAN can give a metal moments that are too large, or that the real one lacks, and can choose the wrong order."], "values": {"mean_charges_e": {"Ba": 1.36, "Co": 0.14, "As": -0.46}, "charges_of_unlike_sites_e": {"Co1": 0.28, "Co2": 0.02, "Co3": 0.06, "Co4": 0.12, "Co5": 0.29, "Co6": 0.08, "Co7": 0.09, "As1": -0.49, "As2": -0.49, "As3": -0.45, "As4": -0.39, "As5": -0.47}, "mean_basin_volumes_Å3": {"Ba": 24.6, "Co": 11.6, "As": 18.1}}, "structure": {"cell": {"a": 16.304, "b": 6.81, "c": 8.983}, "sites": [["Ba", "4c", 0.2499, 0.25, 0.0405], ["Co", "4c", 0.0414, 0.25, 0.818], ["Co", "4c", 0.2023, 0.25, 0.6552], ["Co", "4c", 0.2972, 0.25, 0.4193], ["Co", "4c", 0.4378, 0.25, 0.2416], ["Co", "8d", 0.0653, 0.0062, 0.2836], ["Co", "8d", 0.0706, 0.059, 0.5693], ["Co", "8d", 0.0736, 0.5628, 0.0073], ["As", "4c", 0.0428, 0.25, 0.0859], ["As", "4c", 0.1577, 0.25, 0.4094], ["As", "4c", 0.3423, 0.25, 0.6678], ["As", "4c", 0.4563, 0.25, 0.9801], ["As", "8d", 0.1489, 0.0058, 0.7901]], "relaxed_in": "r²SCAN", "starting_structure": "a measured one from the Crystallography Open Database"}, "ground_state": {"method": "r²SCAN", "program": "our DFT code", "energy_above_hull_meV_per_atom": 60, "magnetic_order": "antiferromagnetic"}, "run_times": {"this_property": ["Our DFT code, r²SCAN single point with Bader charges (68 atoms, 108 k-points, spin-polarised): 37 min on 32 vCPUs (Intel Xeon)."]}}